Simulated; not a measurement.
{"formula": "MnPS3", "space_group": "C2/m", "property": "relaxed structure and ground state", "method": {"name": "PBE", "program": "VASP 6.6.1", "in_general": "The crystal is relaxed with density functional theory in VASP, a plane-wave PAW code, using PBE, a GGA functional, with spin. DFT starts from a learned potential's guess (PET-MAD or PET-OMat) where that lies near the starting structure, and from the starting structure too where the guess goes far. A few collinear magnetic orders are tried wherever a moment survives, and the relaxation keeps the starting symmetry unless such an order lowers it. All this is at 0 K, for perfectly ordered crystals, without zero-point energy, spin–orbit coupling, a Hubbard U or long-range dispersion forces. VASP gives the energies, forces and stresses, and our own optimiser moves the atoms and the cell, with the stress corrected for the finite cutoff."}, "values": {"volume_Å3_per_atom": 23.75, "density_g_per_cm3": 2.55, "formation_energy_eV_per_atom": -0.403, "band_gap_eV": 1.27, "least_direct_gap_eV": 1.36, "magnetic_order": "antiferromagnetic", "net_spin_moment_μB_per_formula_unit": 0.0, "largest_atomic_spin_moment_μB": 4.18}, "structure": {"cell": {"a": 6.06, "b": 10.498, "c": 7.739, "beta": 105.29}, "sites": [["Mn", "4g", 0, 0.1668, 0], ["P", "4i", 0.45, 0, 0.852], ["S", "4i", 0.2461, 0, 0.2163], ["S", "8j", 0.2364, 0.3366, 0.2164]], "relaxed_in": "PBE", "starting_structure": "a calculated one from the Materials Project", "before_relaxation": {"space_group": "C2/m", "cell": {"a": 6.076, "b": 10.515, "c": 7.053, "beta": 106.48}, "sites": [["Mn", "4g", 0, 0.1668, 0], ["P", "4i", 0.4462, 0, 0.8378], ["S", "4i", 0.2564, 0, 0.2391], ["S", "8j", 0.2405, 0.3387, 0.2391]]}}, "notes_on_the_results": {"notes": ["Relaxed MnPS₃: space group C2/m, 10 atoms in the primitive cell, 23.75 Å³ per atom, 2.55 g/cm³", "Neighbours: Mn has 6 S at 2.60 Å [MnS₆ octahedron, angles 86 to 96°]. P has 3 S at 2.05 Å and 1 P at 2.21 Å. S1 has 1 P at 2.05 Å and 2 Mn at 2.60 Å. S2 has 1 P at 2.05 Å and 2 Mn at 2.60 Å. The shortest Mn–Mn distance is 3.50 Å.", "The strongest bonds, judged by their lengths, form layers, and the shortest contact between those is S–S at 4.65 Å.", "Formation energy: −0.403 eV per atom, from α-Mn (space group I-43m, taken as ferrimagnetic, unlike the real metal), black P (space group Cmce; measured enthalpies usually start from red P or else from white P, which lies higher) and orthorhombic S₈ (space group Fddd).", "Magnetism: antiferromagnetic, with no net moment. Spins are opposed in all of the Mn–Mn pairs at 3.50 Å. The spins form alternating (010) layers, 1.8 to 3.5 Å apart. The moments within atomic spheres, whose radii are about 0.4 of each atom's shortest bond and so grow with it, are Mn ±4.18 μB.", "This is the lowest state found from 15 collinear starts. On the structure relaxed from parallel spins, rougher runs with fewer k-points give the states these energies in meV per Mn, by the share of Mn–Mn pairs that are opposed: all at 3.51 Å and none at 7.73 Å, −94; this order (all at 3.51 Å and all at 7.73 Å), −94; 1/3 at 3.51 Å and half at 7.73 Å, −58; 1/3 at 3.51 Å and none at 7.73 Å, −58; parallel, 0. With each relaxed and with the full k-points, this state lies 96 meV per Mn below parallel spins. The list leaves out further states, from −58 up.", "Band gap (PBE): 1.27 eV, indirect, from a point near k = (0.4, 0, −0.5) to a point near k = (0.66, 0, −0.28). The least direct gap is 1.36 eV, at a point near k = (0.57, 0, −0.64). Here k is in the reciprocal axes of the conventional cell."]}, "run_times": {"this_calculation": ["VASP, PBE single point, 10 runs (10 atoms, spin-polarised): from 41 s (48 k-points, light settings) to 1.9 min (96 k-points) on 16 vCPUs, summing to 10 min.", "VASP, PBE single point, 11 runs (20 atoms, spin-polarised, light settings): from 51 s (21 k-points) to 2.8 min (72 k-points) on 32 vCPUs, summing to 17 min.", "The learned potential PET-OMat, finite-difference Hessian to precondition DFT's relaxation, 8 runs: from 9 s to 12 s (both of those: 10 atoms) on 4 vCPUs (AMD EPYC), summing to 86 s.", "VASP, PBE relaxation, 6 runs (10 atoms, spin-polarised): from 82 s (3×3×3 k-mesh, 3 steps) to 15 min (100 k-points, 10 steps) on 16 vCPUs, summing to 35 min.", "VASP, PBE relaxation, 2 runs (20 atoms, spin-polarised, 5 steps): 6.8 min (12 k-points) and 14 min (50 k-points) on 32 vCPUs (AMD EPYC).", "VASP, PBE single point with band energies (10 atoms, 100 k-points, bands at 171 k-points, spin-polarised): 3.4 min on 16 vCPUs (AMD EPYC).", "Together these used 33 vCPU-hours."]}}